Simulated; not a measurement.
{"formula": "Sr5SnTe6", "space_group": "C2/m", "property": "band gap under pressure", "method": {"name": "r²SCAN+rVV10, from cells of slightly less and more volume with the shape and atoms relaxed, at 0 K", "program": "dft", "known_error": "In our tests of r²SCAN on nine mostly stiff crystals without moments, the gap's dE/d ln V was on average 1.0 eV from the measured one and its dE/dP 7 meV per GPa, though a soft crystal's error per GPa can be many times that."}, "notes": ["The slopes leave out spin–orbit coupling, which can change them.", "The remaining notes are on the crystal's structure and ground state.", "The gap in r²SCAN+rVV10 is typically 20 to 30% too narrow, by our tests."], "values": {"gap_slope_with_pressure_meV_per_GPa": -91.3, "gap_slope_with_log_volume_eV": 3.46, "least_direct_gap_slope_with_log_volume_eV": 3.14, "hydrostatic_bulk_modulus_GPa": 37.8}, "structure": {"cell": {"a": 8.113, "b": 14.05, "c": 8.114, "beta": 109.47}, "sites": [["Sr", "2a", 0, 0, 0], ["Sr", "4g", 0, 0.333, 0], ["Sr", "4h", 0, 0.1665, 0.5], ["Sn", "2d", 0, 0.5, 0.5], ["Te", "4i", 0.2551, 0, 0.7461], ["Te", "8j", 0.2456, 0.3364, 0.7462]], "relaxed_in": "r²SCAN+rVV10", "starting_structure": "a calculated one from the Alexandria database"}, "ground_state": {"method": "r²SCAN+rVV10", "program": "dft", "energy_above_hull_meV_per_atom": 24, "band_gap_eV": 2.12, "band_gap_with_spin_orbit_eV": 2.07, "magnetic_order": "none"}, "notes_on_the_results": {"notes": ["With 2% less and more volume (steps of 0.02 in ln V), and the shape and atoms relaxed, the pressure changes by +0.79 and −0.72 GPa, which is a bulk modulus of 37.8 GPa. Each 1% of volume changes a by 0.34%, b by 0.34% and c by 0.33%, and the angles too.", "The r²SCAN+rVV10 gap changes by −71 meV when squeezed and by +68 meV when stretched, so dE/d ln V is 3.46 eV and dE/dP is −91.3 meV per GPa.", "The least direct gap changes by −64 meV when squeezed and by +61 meV when stretched, so its dE/d ln V is 3.14 eV and its dE/dP is −82.9 meV per GPa."]}, "run_times": {"this_property": ["r²SCAN+rVV10 relaxation in a fixed cell, 7 runs (12 atoms, 96 k-points): from 9 s (1 step) to 39 s (3 steps) on 16 vCPUs (AMD EPYC), summing to 2.3 min.", "r²SCAN+rVV10 single point with band energies, 3 runs (12 atoms, 3×3×3 k-mesh): from 9 s (bands at 31 k-points) to 11 s (bands at 49 k-points) on 16 vCPUs (AMD EPYC), summing to 30 s.", "Together these used 45 vCPU-minutes."]}}